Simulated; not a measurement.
{"formula": "CsCdRhBr6", "space_group": "P312", "property": "refractive index and optical absorption", "method": {"name": "r²SCAN+rVV10 by independent particles, moved to HSE06's gap, without excitons, local fields, phonons or spin–orbit coupling", "program": "dft", "known_error": "In our tests on 54 crystals with direct gaps over 1.2 eV, it missed the refractive index measured below the gap by 3% on average, while Abbe numbers were about a quarter too high, and absorption near the edge was often only half the measured."}, "notes": ["If this gap lies between the filled and the empty d levels of Rh, excitations within that shell can absorb light far below it.", "The onsets share the error of HSE06's gap. In our tests on 13 compounds of Ru, Rh or Os without moments, to which it gave under 2.3 eV, HSE06's gap was always wider than the measured one, by 0.35 eV on average.", "Coordinates of k are in the reciprocal axes of the conventional cell.", "The remaining notes are on the crystal's structure and ground state.", "In our tests on compounds of Rh, Ir, Pd, Pt or Au with oxygen or a halogen, the gap in r²SCAN+rVV10 was typically 30 to 50% narrower than HSE06's, which may itself be too wide."], "caution": "Some of these results are doubtful; see the notes after them.", "structure": {"cell": {"a": 6.788, "c": 8.079}, "sites": [["Cs", "1a", 0, 0, 0], ["Cd", "1d", "1/3", "2/3", 0.5], ["Rh", "1f", "2/3", "1/3", 0.5], ["Br", "6l", 0.3749, 0.0304, 0.6811]], "relaxed_in": "r²SCAN+rVV10", "starting_structure": "a calculated one from the Alexandria database"}, "values": {"refractive_index_at_long_wavelengths": 1.92, "electronic_permittivity": 3.68, "refractive_index_at_589_nm": 2.0, "refractive_index_at_589_nm_by_polarisation": {"across c": 2.02, "along c": 1.96}, "birefringence_at_long_wavelengths": 0.038, "birefringence_at_589_nm": 0.054, "abbe_number": 13, "onset_of_direct_absorption_at_1_per_μm_eV": 3.21, "onset_above_band_gap_eV": 0.01, "onset_of_direct_absorption_at_10_per_μm_eV": 3.31, "direct_absorption_at_589_nm_per_μm": 0, "efficiency_of_an_ideal_solar_cell_0.5_μm_thick_by_direct_absorption_percent": 2.7}, "ground_state": {"method": "r²SCAN+rVV10", "program": "dft", "energy_above_hull_meV_per_atom": 64, "magnetic_order": "none"}, "notes_on_the_results": {"notes": ["Every transition is moved up by 1.13 eV, which makes the least direct gap 3.21 eV, as in HSE06. That is also its band gap, to within 0.02 eV.", "The transition across r²SCAN+rVV10's least direct gap, at a point near k = (0.44, −0.22, 0.32), is weak: its Kane energy 2|p|²/m is 0.02 eV, as a mean over polarisations (0.03 across c and 0.00 along c). The first transition at that point whose mean Kane energy is 1 eV or more lies 2.44 eV higher. But absorption is strong just above that gap, so the transition across the least direct gap doesn't describe the edge.", "Up to 10 eV, the mean ε₂, smoothed by 0.1 eV, has 5 peaks, of which the lowest in energy and the most prominent are 1.3 at 3.4 eV, 4.4 at 4.7 eV, 6.1 at 5.9 eV and 3.0 at 7.0 eV.", "Sunlight (AM1.5G) offers 1.1 mA/cm² above the band gap of 3.20 eV, of which a film 500 nm thick on a mirror, with no reflection at its front, absorbs 1.0. With only the radiative loss of a perfect absorber with that gap, a film's efficiency would be 2.7%.", "Spin–orbit coupling, which is left out, narrows the band gap by 0.05 eV, and may move the onsets by as much."]}, "run_times": {"this_property": ["HSE06 single point with band energies (9 atoms, 48 k-points, bands at 6 k-points): 62 s on 16 vCPUs (Intel Xeon).", "r²SCAN+rVV10 single point with independent-particle optics (9 atoms, 4×4×4 k-mesh, 105 bands, k·p interpolation between the k-points): 67 s on 4 vCPUs (Intel Xeon).", "r²SCAN+rVV10 single point with independent-particle optics (9 atoms, 4×4×4 k-mesh, 1 k-point for the optics, 24 empty bands): 54 s on 4 vCPUs (Intel Xeon).", "Together these used 25 vCPU-minutes."]}}